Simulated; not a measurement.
{"formula": "Cs2AcBiS4", "space_group": "P2/m", "property": "relaxed structure and formation energy", "method": {"name": "r²SCAN+rVV10", "program": "dft", "known_error": "On compounds with a large volume per atom in our tests, it missed measured formation enthalpies by 0.06 eV per atom and volumes by 1.7% on average."}, "notes": ["A learned potential took the relaxation's first steps, and DFT finished it. No distortion of lower symmetry was looked for, except any that an order of spins or orbitals brings, so the crystal may be unstable against one.", "The values with spin–orbit coupling rest on a further run, with no atom moved. All the others leave it out. In our tests on four compounds of Pb, formation energies lay 0.12 eV per atom below measured enthalpies on average without the coupling, and 0.03 below with it.", "The hull is built from a list of measured and predicted phases of these elements, in the same method. Most of those were relaxed by a learned potential and then loosely by DFT, which in a few left the potential's cell as it was.", "Without spin–orbit coupling, which lowers free atoms of Tl, Pb, Bi and Po, the cohesive energy is too high.", "A label such as Cs1 counts that element's sites, in the structure's order.", "The formation energy is relative to bcc Cs, rhombohedral Bi, fcc Ac and orthorhombic S₈.", "Our list of phases has no other structure of this formula, so none was compared.", "Actinium has no stable isotope, so this crystal is radioactive.", "Without spin–orbit coupling, the gap in r²SCAN+rVV10 of a compound of Pb, Bi or Po can be far wider than the real one, as it is in PbTe and Bi₂Te₃.", "With spin–orbit coupling a gap in r²SCAN+rVV10 is usually too narrow, so it needn't be nearer the real one than the gap without."], "structure": {"cell": {"a": 7.442, "b": 4.314, "c": 8.434, "beta": 107.17}, "sites": [["Cs", "1a", 0, 0, 0], ["Cs", "1e", 0.5, 0.5, 0], ["Bi", "1f", 0, 0.5, 0.5], ["Ac", "1g", 0.5, 0, 0.5], ["S", "2m", 0.2208, 0, 0.6919], ["S", "2n", 0.2575, 0.5, 0.3049]], "relaxed_in": "r²SCAN+rVV10", "before_relaxation": {"source": "a calculated one from the Alexandria database", "space_group": "P2/m", "cell": {"a": 7.516, "b": 4.373, "c": 8.496, "beta": 107.3}, "sites": [["Cs", "1a", 0, 0, 0], ["Cs", "1e", 0.5, 0.5, 0], ["Bi", "1f", 0, 0.5, 0.5], ["Ac", "1g", 0.5, 0, 0.5], ["S", "2m", 0.2206, 0, 0.6897], ["S", "2n", 0.2596, 0.5, 0.3076]]}}, "values": {"formation_energy_eV_per_atom": -1.556, "energy_above_hull_meV_per_atom": 8, "cohesive_energy_eV_per_atom": 4.09, "band_gap_eV": 2.15, "gap_is_direct": false, "least_direct_gap_eV": 2.47, "density_g_per_cm3": 5.33, "volume_Å3_per_atom": 32.34, "magnetic_order": "none", "formation_energy_with_spin_orbit_eV_per_atom": -1.51, "band_gap_with_spin_orbit_eV": 1.71, "least_direct_gap_with_spin_orbit_eV": 1.99, "dimensions_of_bonding": 3, "is_polar": false, "nearest_neighbours_Å": {"Bi–S": 2.87, "Ac–S": 2.98, "Cs–S": 3.46}, "neighbours": {"Cs1": "6 S (2 at 3.46 and 4 at 3.47 Å)", "Cs2": "6 S (4 at 3.54 and 2 at 3.55 Å) [CsS₆ octahedron, angles 75 to 105°]", "Bi": "6 S (2 at 2.87 and 4 at 2.90 Å) [BiS₆ octahedron, angles 84 to 96°]", "Ac": "6 S (4 at 2.98 and 2 at 2.99 Å) [AcS₆ octahedron, angles 84 to 96°]", "S1": "2 Bi at 2.90 Å, 1 Ac at 2.99 Å and 3 Cs (1 at 3.46 and 2 at 3.54 Å)", "S2": "1 Bi at 2.87 Å, 2 Ac at 2.98 Å and 3 Cs (2 at 3.47 and 1 at 3.55 Å)"}, "lowest_mixture_of_other_formulas": [{"formula": "CsAcS2", "space_group": "P6_3/mmc", "share_of_atoms": 0.5, "formation_energy_eV_per_atom": -2.192, "structure_is_by_analogy": true}, {"formula": "CsBiS2", "space_group": "R-3m", "share_of_atoms": 0.5, "formation_energy_eV_per_atom": -0.935, "structure_is_by_analogy": true}], "energy_above_that_mixture_meV_per_atom": 8}, "notes_on_the_results": {"notes": ["Through its 6 S, Bi shares edges with 2 Bi and 4 Ac. Through its 6 S, Ac shares edges with 4 Bi and 2 Ac. That count leaves out Cs.", "No moments survive from a start with parallel spins.", "The band gap is indirect, from the zone-boundary point k = (0, 0.5, 0.5) to the zone-boundary point k = (0, 0, 0.5). The least direct gap lies at the zone-boundary point k = (0.5, 0, 0). Here k is in the reciprocal axes of the conventional cell."]}, "run_times": {"relaxation_and_ground_state": ["The learned potential PET-MAD, first guess at the structure, which DFT may not use (8 atoms): 15 s on 4 vCPUs (Intel Xeon).", "r²SCAN+rVV10 single point, 3 runs (8 atoms): from 26 s (144 k-points) to 60 s (36 k-points, spin-polarised) on 4 vCPUs, summing to 1.9 min.", "r²SCAN+rVV10 relaxation (8 atoms, 36 k-points, 5 steps): 99 s on 4 vCPUs (Intel Xeon).", "r²SCAN+rVV10 single point with band energies (8 atoms, 36 k-points, bands at 98 k-points): 15 s on 16 vCPUs (AMD EPYC).", "r²SCAN+rVV10 single point with band energies (8 atoms, 36 k-points, bands at 34 k-points): 32 s on 4 vCPUs (Intel Xeon).", "r²SCAN+rVV10+SOC single point with band energies, 2 runs (8 atoms, 32 k-points): 15 s (bands at 13 k-points) and 2.0 min (with a search for the band edges over many further k-points) on 16 vCPUs (AMD EPYC).", "Together these used 57 vCPU-minutes."]}}